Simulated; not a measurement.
{"material": "amorphous SiO₂/largely crystalline HfO₂ with an oxide layer of 75% Tb and 25% Mg", "family": "dipole layers between amorphous silica and largely crystalline hafnia", "design": {"dopant": "Tb", "codopant": "Mg", "share": 25}, "added_cations_1e14_per_cm2": {"Mg": 1.81, "Tb": 5.44}, "method": "Learned potentials made this structure. NEP89 quenched the two films, and PET-MAD relaxed them, and then, with every mass set to 25 u, melted the middle of the stack at 5000 K, held it at 3200 K for 4.5 ps, cooled it to 1400 K in 9 ps and then to 100 K, and relaxed it. r²SCAN in our DFT code at 500 eV (PAW, Γ point, dipole correction) then relaxed it for up to 12 steps, towards 0.12 eV/Å. Atoms tagged 0 stayed where the potentials put them, and those tagged 2 moved as one body. The undoped stacks' and crystalline oxides' values were calculated beforehand in our DFT code, with the same PAW files. A threshold shift is the vacuum step of a blank, which is the same stack with a layer of HfO₂, less this stack's. The learned potential is poor for open 4f shells, so it melted Y in place of Tb, and only the DFT relaxation tells the two apart. There Tb is trivalent, with its 4f electrons held in the core, so their levels are left out of the gap.", "check_against_measurements": "This method missed its check: for six elements, differences between mean shifts were 0.32 V off, where 0.25 was allowed and predicting no change gives 0.44. That supports a large change's direction, and not its size. The other quantities are unchecked. No measured shift was compared for Tb.", "limits": "There is no silicon channel, gate metal or fixed charge, and the layer was put at the interface by hand. The potentials have no explicit long-range electrostatics. PET-MAD's energies favour large dipoles more than r²SCAN's do, so it probably exaggerates differences between layers. The slab's free faces can set its gap. The melt's height is fixed by an assumed volume for each oxide, which the added thickness mostly repeats.", "note": "This is one small glass. Its step scatters from glass to glass by 0.6 to 1.2 V, depending on the layer, so only the mean of many is a prediction. A state's shares are as our DFT code divides it among the atoms, and another division would give other shares.", "caution": "Some of these results are doubtful; see the notes after them.", "zero_of_the_shifts": "The blank only adds HfO₂ to HfO₂, which should shift nothing, yet its vacuum step lies 0.26 ± 0.05 V from that of the stack with no layer, for an unknown cause. So the zero of these shifts is unsure by about that much, and those from the blank were mostly more negative than the measured ones.", "threshold_shift_of_all_cells_V": {"mean": -0.389, "standard_error": 0.071, "cells": 128, "mean_from_the_stack_with_no_layer": -0.124}, "r2SCAN": {"vacuum_step_hafnia_less_silica_eV": -2.195, "slab_gap_eV": 3.313, "highest_filled_state_shares": {"O": 0.95, "Si": 0.03, "Hf": 0.0, "Tb": 0.01, "Mg": 0.0}, "lowest_empty_state_shares": {"O": 0.47, "Si": 0.0, "Hf": 0.53, "Tb": 0.0, "Mg": 0.0}, "threshold_shift_V": 0.856, "largest_force_left_eV_per_angstrom": 0.098, "dopants": {"Mg": {"effective_coordination_number": 3.8, "oxygen_bond_angstrom": 1.978, "share_of_its_oxygens_on_Si": 0.88, "share_of_its_oxygens_on_Hf": 0.25}, "Tb": {"effective_coordination_number": 5.1, "oxygen_bond_angstrom": 2.287, "share_of_its_oxygens_on_Si": 0.52, "share_of_its_oxygens_on_Hf": 0.55}}, "Si_O_Si_bridges": 40, "oxygens_on_one_Si": 16, "O_O_bonds": 0}, "structure_from_the_learned_potentials": {"cell_angstrom": [10.5, 10.5, 29.0], "elements": "O Si O O O O Si O O O Si O O O Si O O Si O Si O Si O O O Si O Si Si O Si Si O O O O Si O O O O O Si O O O O O Si Si Si Si O O O O O O O O Si O O Si Si Si O O Si O Si O Hf O O O Hf Hf Hf O O O Hf Hf O O O Hf Hf O O Hf O O O O Hf O O Hf Hf Hf O O O O O O Hf O Hf O O O O O Hf O Hf Hf O Hf O Hf O O O O O O Hf O Hf O O O O O Hf Hf O O O O O O Tb O Tb O Tb O O O Tb Tb O O O Tb Mg O Mg", "tags": "1010111101100101101110101000101111011100001000010010101001000001011011002222222111221221121211111221122211222111212121212121212122112212121112111111111111111111111", "positions_angstrom": [[10.125, 9.944, 11.944], [9.276, 6.598, 8.774], [0.588, 1.599, 10.606], [2.996, 5.014, 5.057], [7.814, 2.841, 10.733], [10.361, 7.04, 12.527], [3.151, 7.877, 15.215], [7.918, 9.806, 13.561], [1.563, 6.036, 6.788], [8.948, 6.246, 10.358], [1.023, 0.177, 11.581], [9.256, 2.443, 7.342], [2.486, 1.594, 8.781], [0.123, 5.836, 14.857], [8.118, 1.306, 7.23], [7.825, 0.207, 11.036], [5.692, 7.182, 12.025], [5.619, 5.34, 8.328], [1.718, 9.568, 10.631], [3.28, 9.198, 10.382], [8.578, 3.817, 14.614], [3.418, 9.474, 7.311], [3.778, 5.296, 11.884], [8.483, 7.932, 8.256], [9.042, 1.584, 12.981], [4.455, 5.193, 5.76], [5.246, 6.572, 5.398], [1.819, 4.564, 6.124], [8.721, 0.073, 12.376], [4.248, 5.209, 7.418], [4.647, 1.104, 11.803], [1.519, 2.612, 9.624], [2.85, 7.142, 16.742], [1.792, 0.69, 12.856], [0.328, 7.123, 8.72], [8.024, 5.968, 12.983], [0.414, 7.259, 14.051], [2.129, 3.853, 13.305], [0.644, 3.569, 8.629], [4.739, 2.2, 7.474], [10.146, 8.079, 6.346], [4.772, 8.794, 6.735], [9.339, 5.91, 11.926], [6.522, 4.073, 7.809], [7.016, 1.912, 6.196], [3.622, 9.763, 8.914], [6.17, 6.789, 7.856], [5.614, 1.389, 10.562], [5.922, 2.996, 6.718], [5.887, 7.631, 6.482], [7.173, 1.49, 10.225], [8.675, 8.676, 6.83], [2.066, 7.299, 14.147], [8.685, 10.321, 6.879], [2.155, 3.729, 10.573], [0.257, 4.085, 6.021], [2.465, 3.141, 6.646], [9.99, 4.446, 12.129], [2.119, 8.528, 7.164], [7.323, 1.287, 8.645], [10.026, 3.853, 7.475], [3.101, 0.407, 6.578], [5.366, 3.873, 5.458], [4.635, 6.432, 11.099], [0.922, 7.451, 7.227], [7.493, 4.945, 14.227], [5.315, 5.518, 9.885], [9.201, 5.213, 7.875], [3.003, 3.88, 11.974], [3.852, 2.498, 11.912], [3.167, 1.871, 7.326], [7.318, 8.254, 5.992], [9.691, 2.443, 22.413], [8.336, 9.447, 23.874], [3.086, 5.943, 23.884], [8.336, 5.942, 23.875], [9.704, 5.942, 22.407], [7.034, 4.19, 23.513], [9.704, 9.444, 22.405], [7.29, 1.365, 15.861], [7.172, 6.094, 15.368], [7.895, 8.142, 19.009], [1.789, 7.692, 23.514], [7.041, 7.693, 23.505], [4.568, 6.136, 20.268], [8.278, 0.707, 21.924], [5.886, 2.445, 23.942], [1.725, 4.943, 20.063], [9.984, 7.891, 19.14], [3.028, 4.185, 21.933], [6.61, 0.468, 19.191], [1.781, 0.695, 23.521], [4.852, 9.071, 20.208], [7.426, 8.65, 16.123], [9.818, 5.988, 20.32], [8.626, 3.573, 17.718], [6.334, 7.483, 20.067], [0.634, 2.443, 23.943], [5.557, 4.19, 22.129], [6.865, 2.125, 17.63], [5.318, 4.2, 19.535], [4.452, 5.943, 22.411], [0.308, 4.19, 22.13], [5.896, 5.948, 23.933], [3.16, 4.356, 18.905], [9.529, 2.396, 20.259], [3.04, 7.695, 21.929], [5.556, 0.697, 22.129], [4.439, 2.444, 22.42], [1.688, 6.782, 19.2], [8.489, 0.66, 19.856], [7.024, 5.587, 19.601], [5.897, 9.441, 23.935], [9.651, 9.572, 20.283], [5.566, 7.694, 22.117], [1.733, 1.634, 18.194], [7.034, 0.696, 23.512], [0.15, 1.011, 16.122], [4.451, 9.445, 22.413], [4.604, 0.525, 19.401], [3.077, 2.446, 23.902], [3.515, 7.729, 18.624], [8.278, 4.184, 21.925], [8.69, 4.268, 19.616], [0.644, 5.946, 23.938], [8.878, 1.023, 17.964], [3.085, 9.446, 23.885], [7.022, 3.007, 19.652], [0.308, 0.697, 22.13], [3.026, 0.707, 21.934], [7.372, 7.068, 17.124], [2.732, 9.435, 15.412], [1.783, 4.19, 23.52], [8.328, 2.445, 23.893], [4.486, 2.386, 20.276], [0.318, 7.694, 22.12], [9.344, 6.605, 17.614], [8.291, 7.695, 21.92], [10.443, 2.445, 17.602], [1.786, 10.495, 16.892], [0.39, 4.174, 18.892], [0.644, 9.44, 23.936], [5.529, 3.809, 17.606], [5.494, 7.372, 18.152], [4.854, 1.377, 17.666], [0.422, 8.992, 17.778], [0.265, 3.648, 14.202], [6.167, 4.102, 13.909], [3.336, 2.927, 17.05], [10.246, 8.482, 14.848], [6.974, 2.13, 13.888], [5.158, 0.891, 13.343], [1.032, 3.74, 16.378], [3.635, 7.619, 10.497], [8.968, 10.084, 15.657], [6.547, 7.882, 13.806], [4.025, 10.128, 11.493], [3.2, 9.663, 18.36], [4.679, 7.781, 14.828], [0.786, 5.871, 16.885], [9.55, 2.756, 11.375], [2.834, 1.396, 15.768], [3.221, 0.463, 14.129]]}, "structure_after_r2SCAN": {"cell_angstrom": [10.5, 10.5, 29.0], "elements": "O Si O O O O Si O O O Si O O O Si O O Si O Si O Si O O O Si O Si Si O Si Si O O O O Si O O O O O Si O O O O O Si Si Si Si O O O O O O O O Si O O Si Si Si O O Si O Si O Hf O O O Hf Hf Hf O O O Hf Hf O O O Hf Hf O O Hf O O O O Hf O O Hf Hf Hf O O O O O O Hf O Hf O O O O O Hf O Hf Hf O Hf O Hf O O O O O O Hf O Hf O O O O O Hf Hf O O O O O O Tb O Tb O Tb O O O Tb Tb O O O Tb Mg O Mg", "tags": "1010111101100101101110101000101111011100001000010010101001000001011011002222222111221221121211111221122211222111212121212121212122112212121112111111111111111111111", "positions_angstrom": [[10.102, 9.817, 11.844], [9.276, 6.598, 8.774], [0.418, 1.513, 10.421], [2.996, 5.014, 5.057], [7.465, 2.628, 10.989], [10.382, 6.976, 12.297], [3.057, 7.881, 15.02], [7.914, 9.749, 13.467], [1.563, 6.036, 6.788], [8.857, 6.2, 10.291], [0.921, 0.145, 11.407], [9.256, 2.443, 7.342], [2.486, 1.594, 8.781], [0.072, 5.718, 14.554], [8.118, 1.306, 7.23], [7.818, 0.074, 10.954], [5.588, 7.174, 11.929], [5.619, 5.34, 8.328], [1.621, 9.535, 10.465], [3.182, 9.123, 10.322], [8.522, 3.777, 14.395], [3.418, 9.474, 7.311], [3.693, 5.24, 11.821], [8.483, 7.932, 8.256], [9.104, 1.506, 12.838], [4.455, 5.193, 5.76], [5.246, 6.572, 5.398], [1.819, 4.564, 6.124], [8.73, -0.013, 12.291], [4.248, 5.209, 7.418], [4.561, 0.974, 11.685], [1.46, 2.558, 9.606], [2.695, 7.182, 16.533], [1.683, 0.78, 12.639], [0.328, 7.123, 8.72], [8.021, 5.97, 12.851], [0.378, 7.172, 13.834], [2.252, 3.709, 13.38], [0.644, 3.569, 8.629], [4.739, 2.2, 7.474], [10.146, 8.079, 6.346], [4.772, 8.794, 6.735], [9.323, 5.84, 11.814], [6.522, 4.073, 7.809], [7.016, 1.912, 6.196], [3.622, 9.763, 8.914], [6.17, 6.789, 7.856], [5.477, 1.001, 10.375], [5.922, 2.996, 6.718], [5.887, 7.631, 6.482], [7.03, 1.301, 10.209], [8.675, 8.676, 6.83], [2.026, 7.256, 13.929], [8.685, 10.321, 6.879], [2.026, 3.588, 10.677], [0.257, 4.085, 6.021], [2.465, 3.141, 6.646], [9.922, 4.343, 11.958], [2.119, 8.528, 7.164], [7.323, 1.287, 8.645], [10.026, 3.853, 7.475], [3.101, 0.407, 6.578], [5.366, 3.873, 5.458], [4.537, 6.384, 11.042], [0.922, 7.451, 7.227], [7.457, 4.93, 14.046], [5.276, 5.476, 9.872], [9.201, 5.213, 7.875], [3.01, 3.787, 11.977], [3.971, 2.479, 11.747], [3.167, 1.871, 7.326], [7.318, 8.254, 5.992], [9.489, 2.573, 22.078], [8.134, 9.577, 23.539], [2.883, 6.073, 23.548], [8.133, 6.072, 23.54], [9.501, 6.072, 22.071], [6.832, 4.32, 23.178], [9.501, 9.574, 22.07], [7.143, 1.4, 15.567], [7.092, 6.05, 15.194], [7.729, 8.259, 18.732], [1.587, 7.822, 23.178], [6.838, 7.823, 23.17], [4.385, 6.252, 19.951], [8.075, 0.837, 21.588], [5.684, 2.575, 23.606], [1.557, 5.055, 19.746], [9.809, 8.007, 18.843], [2.825, 4.315, 21.597], [6.403, 0.593, 18.86], [1.579, 0.825, 23.186], [4.667, 9.204, 19.893], [7.286, 8.626, 15.928], [9.625, 6.104, 20.015], [8.461, 3.644, 17.396], [6.154, 7.633, 19.754], [0.431, 2.573, 23.608], [5.354, 4.32, 21.794], [6.7, 2.206, 17.268], [5.142, 4.309, 19.17], [4.249, 6.073, 22.076], [0.105, 4.32, 21.795], [5.693, 6.078, 23.598], [2.965, 4.497, 18.555], [9.352, 2.508, 19.914], [2.838, 7.825, 21.594], [5.353, 0.827, 21.794], [4.237, 2.574, 22.085], [1.487, 6.921, 18.936], [8.277, 0.782, 19.529], [6.84, 5.731, 19.158], [5.694, 9.572, 23.6], [9.456, 9.702, 19.971], [5.364, 7.825, 21.782], [1.608, 1.712, 17.914], [6.832, 0.826, 23.177], [0.012, 1.149, 15.818], [4.248, 9.575, 22.078], [4.393, 0.665, 19.046], [2.875, 2.576, 23.566], [3.34, 7.829, 18.386], [8.076, 4.314, 21.589], [8.506, 4.401, 19.253], [0.442, 6.076, 23.602], [8.718, 1.088, 17.653], [2.883, 9.576, 23.55], [6.844, 3.135, 19.332], [0.105, 0.827, 21.795], [2.824, 0.837, 21.599], [7.19, 7.046, 16.929], [2.601, 9.434, 15.176], [1.58, 4.32, 23.184], [8.126, 2.575, 23.557], [4.296, 2.522, 19.94], [0.116, 7.824, 21.785], [9.173, 6.639, 17.394], [8.089, 7.825, 21.584], [10.304, 2.507, 17.371], [1.651, 10.589, 16.598], [0.212, 4.292, 18.59], [0.441, 9.57, 23.601], [5.366, 3.919, 17.256], [5.298, 7.512, 17.876], [4.653, 1.504, 17.332], [0.118, 9.152, 17.427], [0.22, 3.359, 13.994], [6.126, 4.133, 13.653], [3.158, 3.081, 16.618], [10.194, 8.347, 14.692], [6.927, 2.162, 13.519], [5.109, 0.803, 13.209], [0.911, 3.758, 16.147], [3.514, 7.542, 10.414], [8.91, 10.028, 15.549], [6.495, 7.89, 13.682], [3.832, 10.013, 11.535], [2.986, 9.756, 18.073], [4.598, 7.78, 14.697], [0.614, 5.918, 16.592], [9.36, 2.694, 11.191], [2.671, 1.417, 15.459], [3.136, 0.4, 13.894]]}, "notes_on_the_results": {"known_limit": "Where our DFT code holds a lanthanide's 4f shell in the core, it uses pslibrary's PAW files with an added f projector. That projector was set by agreement with VASP, so a repeat in VASP isn't wholly independent. "}, "run_times": ["melt and quench of 2 cells with the learned potential PET-MAD, 64 runs (163 atoms): 2,876 to 5,284 s each on 4 vCPUs (AMD EPYC, Intel Xeon).", "r²SCAN relaxation in our DFT code, 128 runs (163 atoms): 132 to 1,214 s each on 16 vCPUs (AMD EPYC, Intel Xeon).", "HSE06 single point in our DFT code, 4 runs (163 atoms): 536 to 1,090 s each on 16 vCPUs (AMD EPYC, Intel Xeon)."]}